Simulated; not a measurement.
{"formula": "La2RuIn", "space_group": "Amm2", "property": "electric field gradients and quadrupole couplings", "method": {"name": "r²SCAN", "program": "dft", "known_error": "In our tests on 74 crystals, 83 quadrupole couplings of various elements lay typically 10% from the measured ones, and within 25% four times in five, though small ones can be far off."}, "notes": ["The gradients are for atoms at rest. Vzz is the tensor's principal value of largest size. A coupling is the size of eQVzz/h, for the isotope's tabulated quadrupole moment Q (Stone, IAEA, INDC(NDS)-0833, 2021). A site's number counts its element's sites in the structure's order.", "Spin–orbit coupling is left out, which can move the gradients at and beside In. In our tests it moved some heavy elements' by next to nothing, and Bi's in Bi₂Se₃ by over half."], "caution": "Some of these results are doubtful; see the notes after them.", "structure": {"cell": {"a": 3.933, "b": 4.963, "c": 11.426}, "sites": [["La", "2a", 0, 0, 0], ["La", "2b", 0.5, 0, 0.3119], ["Ru", "2a", 0, 0, 0.7948], ["In", "2b", 0.5, 0, 0.6135]], "relaxed_in": "r²SCAN", "starting_structure": "a calculated one from the Alexandria database"}, "values": {"sites": {"La1": {"Vzz_1e21_V_per_m2": 26.9, "asymmetry": 0.03, "isotope": "139La", "quadrupole_coupling_size_MHz": 134, "highest_NQR_line_MHz": 28.8}, "La2": {"Vzz_1e21_V_per_m2": -10.8, "asymmetry": 0.74, "isotope": "139La", "quadrupole_coupling_size_MHz": 53.6, "highest_NQR_line_MHz": 10.8}, "Ru": {"Vzz_1e21_V_per_m2": -8.39, "asymmetry": 0.78, "isotope": "101Ru", "quadrupole_coupling_size_MHz": 93.3, "highest_NQR_line_MHz": 25.6}, "In": {"Vzz_1e21_V_per_m2": 15.1, "asymmetry": 0.39, "Vzz_axis": "along a", "isotope": "115In", "quadrupole_coupling_size_MHz": 281, "highest_NQR_line_MHz": 46.3}}}, "ground_state": {"method": "r²SCAN", "program": "dft", "energy_above_hull_meV_per_atom": 69, "magnetic_order": "none"}, "notes_on_the_results": {"notes": ["By Löwdin's projections, In's p orbital along the axis of Vzz holds 0.63 electrons, and the two across it 0.84 each on average. These counts move charge from anions to cations, so they compare only between sites with like neighbours, and to about 0.03 electron. In our tests such counts followed large changes of a gradient, but not always those of about 10%.", "At La1, La2 and Ru, a coarser mesh of k-points may change the gradient by up to a quarter, or by 0.04 × 10²¹ V/m² where it is small.", "The remaining notes are on the crystal's structure and ground state.", "Another structure of this formula, one built by analogy with a form of Ce₂RuAl, in space group P6_3cm, lies 44 meV per atom below the crystal."]}, "run_times": {"this_property": ["r²SCAN single point with electric field gradients, 2 runs (4 atoms): 22 s (3,672 k-points) and 62 s (9,000 k-points) on 16 vCPUs (Intel Xeon).", "r²SCAN single point (4 atoms, 1,920 k-points): 87 s on 4 vCPUs (Intel Xeon).", "Together these used 28 vCPU-minutes."]}}